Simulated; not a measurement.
{"series": "Zr(CH3O)(MeCp)2(CH3)* + H* → Zr(CH3O)(MeCp)(CH3)* + MeCpH* (MeCpH is 1-methylcyclopentadiene, C6H8) (MeCp is methylcyclopentadienyl, C6H7), on the clean faces of conductors", "what_changes": "the face", "about": "These values are gathered from the members' own records, and the series may have further members that aren't given here. A pair of members is compared in the methods that have both. The methods disagree on it if two put it in opposite orders, each by more than any stated margin, and it's otherwise too close to tell if one is within that margin. Signs are counted likewise. A percentage is null where the mean size is within the margin. Agreement between methods doesn't show that they're right.", "quantities": [{"quantity": "the reaction's energy, in eV", "methods_and_checks": ["Plane-wave PAW DFT. rev-vdW-DF2 made the structures and vibrations, from starts that learned potentials proposed, and r²SCAN+rVV10, optB88-vdW and RPBE are single points on those structures. optB88-vdW is close kin to rev-vdW-DF2, so their agreement shows little, and RPBE has no dispersion, so it binds large fragments too weakly. A star marks what is adsorbed. Each fragment is alone in its cell on a clean face, where a film that grows is crowded and rough. Energies are electronic, with no zero-point energy unless they say so. Against 9 binding energies of H, O and small molecules on Ru, Rh and Ir, derived from measurements, the mean absolute error was 0.33 eV (29% of the mean size) in rev-vdW-DF2, 0.49 (43%) in r²SCAN+rVV10, 0.33 (29%) in optB88-vdW and 0.29 (25%) in RPBE. In rev-vdW-DF2, all of them were too strong. RPBE's error is mostly that of NH₃ and two alkanes, which it binds too weakly or not at all. In rev-vdW-DF2, 7 differences between them of over 0.2 eV (0.61 on average) were 25% off, and 100% had the right sign. So rev-vdW-DF2 missed our pass mark (0.2 eV and 25%, with differences under 50% off and 85% right in sign). Trends between faces are barely tested. No measured case had a halogen, a precursor or a large ligand, or was on Mo or a compound. In all 26 whole reactions that were checked against tabulated enthalpies (of metal halides, carbonyls and RuO₄), all four methods put the way from the gaseous precursor to the film too far uphill, by a mean 1.6 to 1.9 eV a molecule (47% to 57% of the mean size). Their spread doesn't show this error, and how it's shared among the steps is unknown."], "members": [{"member": "D0₂₃-ZrAl₃(110)", "note": "Zr(CH3O)(MeCp)2(CH3)* is taken as it lands from the gas, with no full bond from its Zr to the slab. A form with one may be much lower, and may be the one in which it lands on another face.", "rev-vdW-DF2": -0.41, "r²SCAN+rVV10": -0.37, "optB88-vdW": -0.28, "RPBE": -0.22}, {"member": "ZrSi₂(021)", "note": "Zr(CH3O)(MeCp)2(CH3)* is taken as it lands from the gas, with no full bond from its Zr to the slab. A form with one may be much lower, and may be the one in which it lands on another face.", "rev-vdW-DF2": -0.58, "r²SCAN+rVV10": -0.52, "optB88-vdW": -0.44, "RPBE": 0.47}], "agreement": {"margin": 0.05, "all methods but RPBE": {"on_each_member's_sign": {"agree": 2, "disagree": 0}, "on_each_pair's_order": {"agree": 1, "disagree": 0}}, "all methods": {"on_each_member's_sign": {"agree": 1, "disagree": 1}, "on_each_pair's_order": {"agree": 0, "disagree": 1}}, "r²SCAN+rVV10 against rev-vdW-DF2": {"on_each_member's_sign": {"agree": 2, "disagree": 0}, "on_each_pair's_order": {"agree": 1, "disagree": 0}, "mean_difference": 0.05, "mean_absolute_difference_as_percent_of_the_mean_size": 10.1, "mean_absolute_difference_in_changes_between_members_as_percent_of_their_mean_size": 11.8}, "optB88-vdW against rev-vdW-DF2": {"on_each_member's_sign": {"agree": 2, "disagree": 0}, "on_each_pair's_order": {"agree": 1, "disagree": 0}, "mean_difference": 0.135, "mean_absolute_difference_as_percent_of_the_mean_size": 27.3, "mean_absolute_difference_in_changes_between_members_as_percent_of_their_mean_size": 5.9}, "RPBE against rev-vdW-DF2": {"on_each_member's_sign": {"agree": 1, "disagree": 1}, "on_each_pair's_order": {"agree": 0, "disagree": 1}, "mean_difference": 0.62, "mean_absolute_difference_as_percent_of_the_mean_size": 125.3, "mean_absolute_difference_in_changes_between_members_as_percent_of_their_mean_size": 505.9}}}, {"quantity": "the barrier, as the rise from the reactants to the highest of them, the top and the products, in eV", "methods_and_checks": ["Plane-wave PAW DFT. rev-vdW-DF2 made the structures and vibrations, from starts that learned potentials proposed, and r²SCAN+rVV10, optB88-vdW and RPBE are single points on those structures. optB88-vdW is close kin to rev-vdW-DF2, so their agreement shows little, and RPBE has no dispersion, so it binds large fragments too weakly. A star marks what is adsorbed. Each fragment is alone in its cell on a clean face, where a film that grows is crowded and rough. Energies are electronic, with no zero-point energy unless they say so. Against 15 barriers of small molecules on Ru, Rh, Ir and NiAl, derived from measurements (three are those of functionals that match molecular beams, one of them RPBE), the mean absolute error was 0.41 eV (46% of the mean size) in rev-vdW-DF2, 0.50 (55%) in r²SCAN+rVV10, 0.35 (39%) in optB88-vdW and 0.16 (18%) in RPBE. On average rev-vdW-DF2 put the 7 from the gas 0.56 eV (77%) too low, the 5 splittings on the surface 0.29 eV (31%) too low and the 3 recombinations 0.28 eV (22%) too high. In rev-vdW-DF2, 29 differences between them of over 0.2 eV (0.87 on average) were 58% off, and 86% had the right sign. So rev-vdW-DF2 missed our pass mark (0.2 eV and 25%, with differences under 50% off and 85% right in sign). RPBE met it. Trends between faces are barely tested. No measured case had a halogen, a precursor or a large ligand, or was on Mo or a silicide. In all 26 whole reactions that were checked against tabulated enthalpies (of metal halides, carbonyls and RuO₄), all four methods put the way from the gaseous precursor to the film too far uphill, by a mean 1.6 to 1.9 eV a molecule (47% to 57% of the mean size). Their spread doesn't show this error, and how it's shared among the steps is unknown."], "members": [{"member": "D0₂₃-ZrAl₃(110)", "note": "On the lowest proposed path DFT couldn't converge this step's saddle, so the barrier is only an estimate, which may be too high or too low. Zr(CH3O)(MeCp)2(CH3)* is taken as it lands from the gas, with no full bond from its Zr to the slab. A form with one may be much lower, and may be the one in which it lands on another face. ", "r²SCAN+rVV10": 1.62, "optB88-vdW": 1.61, "RPBE": 1.95}, {"member": "ZrSi₂(021)", "note": "On the lowest proposed path DFT couldn't converge this step's saddle, so the barrier is only an estimate, which may be too high or too low. Zr(CH3O)(MeCp)2(CH3)* is taken as it lands from the gas, with no full bond from its Zr to the slab. A form with one may be much lower, and may be the one in which it lands on another face. ", "r²SCAN+rVV10": 2.5, "optB88-vdW": 2.23, "RPBE": 2.29}]}]}